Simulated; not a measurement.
{"formula": "RuIrGaAl", "space_group": "Pmmm", "property": "electric field gradients and quadrupole couplings", "method": {"name": "r²SCAN", "program": "dft", "known_error": "These runs use's own PAW data, which differ from the ground state's."}, "notes": ["The gradients are for atoms at rest. Vzz is the tensor's principal value of largest size. A coupling is the size of eQVzz/h, for the isotope's tabulated quadrupole moment Q (Stone, IAEA, INDC(NDS)-0833, 2021).", "Spin–orbit coupling is left out, which can move the gradients at and beside Ir. In our tests it moved some heavy elements' by next to nothing, and Bi's in Bi₂Se₃ by over half."], "caution": "Some of these results are doubtful; see the notes after them.", "structure": {"cell": {"a": 3.002, "b": 4.218, "c": 4.244}, "sites": [["Ru", "1a", 0, 0, 0], ["Ir", "1g", 0, 0.5, 0.5], ["Ga", "1f", 0.5, 0.5, 0], ["Al", "1d", 0.5, 0, 0.5]], "relaxed_in": "r²SCAN", "starting_structure": "a calculated one from the Alexandria database"}, "values": {"sites": {"Ru": {"Vzz_1e21_V_per_m2": -4.45, "asymmetry": 0.29, "isotope": "101Ru", "quadrupole_coupling_size_MHz": 49.5, "highest_NQR_line_MHz": 14.6}, "Ir": {"Vzz_1e21_V_per_m2": 11.8, "asymmetry": 0.3, "Vzz_axis": "along a", "isotope": "191Ir", "quadrupole_coupling_size_MHz": 232, "highest_NQR_line_MHz": 118}, "Ga": {"Vzz_1e21_V_per_m2": -1.84, "asymmetry": 0.13, "isotope": "69Ga", "quadrupole_coupling_size_MHz": 7.59, "highest_NQR_line_MHz": 3.81}, "Al": {"Vzz_1e21_V_per_m2": 0.39, "asymmetry": 0.76, "isotope": "27Al", "quadrupole_coupling_size_MHz": 1.38, "highest_NQR_line_MHz": 0.379}}}, "ground_state": {"method": "r²SCAN", "program": "dft", "energy_above_hull_meV_per_atom": 24, "magnetic_order": "none"}, "notes_on_the_results": {"notes": ["By Löwdin's projections in the DFT code, Ir's d orbitals hold 8.16 electrons, and dxy + dx²−y² − (dxz + dyz)/2 − dz² is +0.05, with z along the axis of Vzz. These counts move charge from anions to cations, so they compare only between sites with like neighbours, and to about 0.03 electron. A positive imbalance makes Vzz more positive, but uneven p orbitals, which aren't counted, often outweigh it.", "The gradient at Ir is less sure than the known error says.", "At Ru, Ga and Al, a coarser mesh of k-points may change the gradient by up to a quarter, or by 0.04 × 10²¹ V/m² where it is small."]}, "run_times": {"this_property": ["r²SCAN single point with electric field gradients (4 atoms, 18,468 k-points): 3.1 min on 4 vCPUs (Intel Xeon).", "r²SCAN single point with electric field gradients on a coarser k-mesh as a check (4 atoms, 7,056 k-points): 29 s on 4 vCPUs (Intel Xeon).", "r²SCAN single point (4 atoms, 3,872 k-points): 34 s on 4 vCPUs (Intel Xeon).", "Together these used 17 vCPU-minutes."]}}